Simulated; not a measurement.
{"formula": "CsRb(BH4)2", "space_group": "P-3m1", "property": "effective masses", "method": {"name": "r²SCAN without spin–orbit coupling or phonons, as the bare bands' conductivity masses, averaged over each edge's carriers at 300 K", "program": "The DFT code and BoltzTraP2 26.3.1", "known_error": "We have no test on bands as narrow as its holes', whose masses depend strongly on the functional, and whose real carriers often hop as small polarons, while in our tests the electrons' masses of 12 semiconductors were 8% off HSE06's."}, "notes": ["A carrier's mass is the harmonic mean over directions.", "The distance to the next band is the least at one k-point, among the states within 0.1 eV of the edge.", "Spin–orbit coupling splits a degenerate valence top, and can make the holes' density-of-states mass lighter.", "The remaining notes are on the crystal's structure and ground state.", "The gap in r²SCAN is typically 20 to 30% too narrow, by our tests."], "structure": {"cell": {"a": 4.928, "c": 8.243}, "sites": [["Cs", "1a", 0, 0, 0], ["Rb", "1b", 0, 0, 0.5], ["B", "2d", "1/3", "2/3", 0.2519], ["H", "2d", "1/3", "2/3", 0.1035], ["H", "6i", 0.4696, 0.5304, 0.299]], "relaxed_in": "r²SCAN", "starting_structure": "a calculated one from the Alexandria database"}, "values": {"electron_mass_mₑ": 0.65, "electron_masses_by_direction_mₑ": {"in the ab plane": 0.69, "along c": 0.57}, "electron_density_of_states_mass_mₑ": 1.4, "effective_density_of_conduction_states_at_300_K_per_cm3": 4.2e+19, "conduction_bottom_at": "M", "distance_to_the_next_conduction_band_eV": 0.43, "hole_mass_mₑ": 6.8, "hole_masses_by_direction_mₑ": {"in the ab plane": 5.9, "along c": 10}, "hole_density_of_states_mass_mₑ": 13, "effective_density_of_valence_states_at_300_K_per_cm3": 1.2e+21, "valence_top_at": "Γ", "distance_to_the_next_valence_band_eV": 0.0}, "ground_state": {"method": "r²SCAN", "program": "dft", "energy_above_hull_meV_per_atom": 6, "magnetic_order": "none"}, "notes_on_the_results": {"notes": ["Two bands meet at the valence top, to within 5 meV."]}, "run_times": {"this_property": ["r²SCAN single point with band energies (12 atoms, 75 k-points, bands at 44 k-points): 12 s on 4 vCPUs (Intel Xeon).", "r²SCAN single point with band energies, 4 runs (12 atoms, 75 k-points): from 5 s (bands at 267 k-points) to 7 s (bands at 320 k-points) on 16 vCPUs (Intel Xeon), summing to 23 s.", "BoltzTraP2, band interpolation and Boltzmann transport (12 atoms, 6 bands, 533 irreducible k-points): 7 s on 4 vCPUs (Intel Xeon).", "Together these used 7.4 vCPU-minutes."]}}